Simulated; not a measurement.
{"formula": "La2Si2O7", "space_group": "P1", "property": "point defect", "of": {"defect": "Zr on La's site", "site": ["La", "1a", 0.3081, 0.003, 0.4921]}, "method": {"name": "HSE06 supercell at one k-point, with the atoms held where r²SCAN left them after a search in PBEsol, and corrected for its size", "program": "VASP 6.6.1, with our DFT code for the band gap and the permittivities, and pydefect 0.10.1 for the correction"}, "notes": ["Where Zr has a partly filled d or f shell, its levels are less sure, since its structures and spins come from semilocal functionals, and a hybrid too can misplace such a shell. Much of the conduction-band bottom lies on La, whose 4f levels r²SCAN misplaces, so the defect's levels are less sure than usual.", "Each charge's spin was chosen at a k-point that splits degenerate levels, and in PBEsol unless another came close there, so a higher one may be the true one. Only the nearest neighbours are listed, so longer bonds may be left out.", "The remaining notes are on the crystal's structure and ground state.", "The gap in r²SCAN is typically 20 to 30% too narrow, by our tests."], "caution": "Some of these results are doubtful; see the notes after them.", "values": {"host_band_gap_eV": 6.16, "stable_charges": null, "transition_levels": [{"charges": "+2/+1", "above_valence_band_eV": null, "below_conduction_band_eV": null}, {"charges": "+1/0", "above_valence_band_eV": 4.93, "below_conduction_band_eV": 1.23}, {"charges": "0/-1", "above_valence_band_eV": 5.88, "below_conduction_band_eV": 0.28}]}, "structure": {"cell": {"a": 6.768, "b": 6.952, "c": 6.988, "alpha": 63.68, "beta": 88.03, "gamma": 88.82}, "sites": [["La", "1a", 0, 0, 0], ["La", "1a", 0.0624, 0.5271, 0.481], ["La", "1a", 0.3081, 0.003, 0.4921], ["La", "1a", 0.5745, 0.4412, 0.8538], ["Si", "1a", 0.1111, 0.4818, 0.9661], ["Si", "1a", 0.4614, 0.8725, 0.0539], ["Si", "1a", 0.5766, 0.4371, 0.3561], ["Si", "1a", 0.8082, 0.0183, 0.497], ["O", "1a", 0.0267, 0.6077, 0.0987], ["O", "1a", 0.2397, 0.6227, 0.7421], ["O", "1a", 0.2565, 0.2794, 0.0967], ["O", "1a", 0.3138, 0.9631, 0.857], ["O", "1a", 0.3205, 0.8202, 0.2652], ["O", "1a", 0.3667, 0.3552, 0.4779], ["O", "1a", 0.5556, 0.6257, 0.107], ["O", "1a", 0.6385, 0.0407, 0.01], ["O", "1a", 0.6437, 0.8488, 0.6441], ["O", "1a", 0.6755, 0.2317, 0.3233], ["O", "1a", 0.7085, 0.5079, 0.4982], ["O", "1a", 0.9316, 0.3906, 0.874], ["O", "1a", 0.9541, 0.9165, 0.3747], ["O", "1a", 0.9636, 0.1155, 0.6073]], "relaxed_in": "r²SCAN", "starting_structure": "a guess, made by putting other elements into another crystal's structure, and relaxing or resizing it with learned potentials"}, "ground_state": {"method": "r²SCAN", "program": "our DFT code", "energy_above_hull_meV_per_atom": 18, "magnetic_order": "none"}, "notes_on_the_results": {"notes": ["Charges from +2 to −3 were calculated, in a supercell of 66 atoms whose images lie 9.6 Å apart. There, at one mean-value k-point, away from Γ, VASP relaxed 28 defect structures with PBEsol, and then, with r²SCAN, the best at each charge that the defect held. A relaxation stops, often at its first step in the second functional, once it is predicted to gain under 4 meV more in the first or 8 meV in the second, and that gain is counted. One that runs out of steps may have up to 50 meV left. The size correction (after Kumagai and Oba) uses a static permittivity of 11.5 to 14.9 by axis. Of three sites it is on the one that is lowest at a charge of +1, by 0.18 and 0.95 eV in PBEsol. Its other charges were started only there, and on another site its levels may differ. Of the four sites that La has, only three were calculated.", "VASP then ran HSE06 on six of the defect's structures and on the perfect cell, with the atoms held. Those are the states that were stable in r²SCAN or might become so, with any other spin that lay lowest in PBEsol but that neither of the two could hold, and the hybrid hasn't tested any other charge. The valence-band top is the perfect cell's highest level, moved by r²SCAN's step from its k-point to the true top, and the gap of 6.2 eV is HSE06's by our DFT code.", "The study in r²SCAN has these doubts. At a charge of +2, but for the move of the valence-band top to HSE06's, holes are bound hardly more deeply than in the perfect crystal, if at all, and may lie on the host. So that charge isn't counted. The energy at a charge of −3 turns on whether one of its orbitals shifts with a band edge from r²SCAN to HSE06, so neither that nor its levels are settled. Whether a charge more positive than +1 is stable isn't known, since that turns on an energy that this method can't give. Whether a charge more negative than 0 is stable isn't known, since that turns on an energy that this method can't give. The hybrid ran only on its structures, so a level beside a charge of +2 isn't settled here either.", "As the Fermi level rises through the gap, the defect's charge seems to go from +2 to +1, then 0, then −1. (+2/+1) isn't settled, and came out 0.43 eV above the valence-band top and 5.73 eV below the conduction-band bottom. (+1/0) lies 4.93 eV above the valence-band top and 1.23 eV below the conduction-band bottom. (0/−1) lies 5.88 eV above the valence-band top and 0.28 eV below the conduction-band bottom.", "Counting from the valence-band top, the study from r²SCAN's energies, in the same gap, has (+2/+1) at 0.58 eV; (+1/0) at 4.96 eV; (0/−3) at 6.09 eV. Not all of that study's levels are settled.", "At a charge of +1, it has 8 O at 2.16 to 2.62 Å, where La had 9 O at 2.43 to 2.90 Å (of which 1 O is now 3.36 Å away). At a charge of 0, with one unpaired electron and 95% of the atoms' spin on one Zr, it has 8 O at 2.25 to 2.70 Å, where La had 9 O at 2.43 to 2.90 Å (of which 1 O is now 3.34 Å away). At a charge of +2, with one unpaired electron and 63% of the atoms' spin on one O, it has 8 O at 2.14 to 2.62 Å, where La had 9 O at 2.43 to 2.90 Å (of which 1 O is now 3.41 Å away). At a charge of −1, with two unpaired electrons and 55% of the atoms' spin on one Zr, it has 8 O at 2.24 to 2.79 Å, where La had 9 O at 2.43 to 2.90 Å (of which 1 O is now 3.34 Å away).", "At a charge of +2, HSE06 leaves a force of 0.7 eV/Å, net of any in the perfect cell, on an atom, so that state might gain up to some tenths of an eV by relaxing.", "HSE06 often makes so wide a gap too narrow, by a few tenths of an eV or, in the widest, by over 2 eV, so levels may lie further from one edge or both than is given, and one just inside the true gap may be missed.", "The remaining notes are on the crystal's structure and ground state.", "The crystal lies 18 meV per atom above another structure of this formula, in space group P4_1."], "on_the_method": {"known_error": "Twenty donors' levels were 0.13 eV from measured ones on average, but the eight deeper than 0.1 eV were 0.3 off and the worst 1.2."}}, "run_times": {"this_property": ["Our DFT code, r²SCAN single point (22 atoms, 36 k-points): 34 s on 4 vCPUs (Intel Xeon).", "Our DFT code, HSE06 single point with band energies (22 atoms, 3×3×3 k-mesh, bands at 2 k-points): 97 s on 16 vCPUs (AMD EPYC).", "Our DFT code, r²SCAN single point with band energies (22 atoms, 72 k-points, bands at 4 k-points): 18 s on 16 vCPUs (Intel Xeon).", "Our DFT code, r²SCAN DFPT Γ-point phonons, permittivity and Born charges with their ground state (22 atoms, 36 k-points, further k-points of its own for the field's response): 75 s on 16 vCPUs (AMD EPYC).", "pydefect, finite-size charge corrections, 37 runs: 2 to 4 s each on 4 vCPUs, summing to 88 s.", "Its runs, timed or not, include those on the perfect crystal, and the semilocal search for the defect's structures."]}}